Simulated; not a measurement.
{"material": "A free film of polar orthorhombic (Pca2₁) HfO2 with (101) faces, 8 layers of cations thick, at its crystal's own lattice, with 3 × (O replaced by NH) on each face of the cell", "series": ["A free film of polar orthorhombic (Pca2₁) HfO2 with (101) faces, 8 layers of cations thick, at its crystal's own lattice, with both faces ended alike. What changes is the ending.", "A free film of HfO2 with faces that come from the fluorite cube's {110}, 8 layers of cations thick, at its crystal's own lattice, with 3 × (O replaced by NH) on each face of the cell. What changes is the phase and its face.", "A free film of polar orthorhombic (Pca2₁) HfO2 with (101) faces, 8 layers of cations thick, at its crystal's own lattice, with n × (O replaced by NH) on each face of the cell. What changes is the number n.", "A free film of a compound in the phase polar orthorhombic (Pca2₁) with (101) faces, 8 layers of cations thick, at its crystal's own lattice, with 3 × (O replaced by NH) on each face of the cell. What changes is the compound."], "method": "Plane-wave PAW DFT in VASP 6.6.1, with static nuclei and a 600 eV cutoff, on a neutral periodic film of Hf16O26N6H6 with 14 Å of vacuum and a dipole correction. It was cut from the crystal's r²SCAN+rVV10 structure (indexed on a cell of 5.225, 5.015 and 5.038 Å at 90.0°, 90.0° and 90.0°), with a face of 5.015 × 7.258 Å at 90.0°. Energies are on a 2×1 k-mesh that is shifted off Γ. Levels are on a 2×2 one with Γ, which can miss a band's edge, and so are HSE06's energies, as differences from r²SCAN+rVV10's. One-shot HSE06 is HSE06's energy and levels on r²SCAN+rVV10's orbitals, without self-consistency. There is no vibrational energy, substrate or electrode. The learned potential PET-MAD, with an electrostatic term of ours, relaxed 1756 arrangements of a face on 1 cut of the crystal, with the inside held, and then 86 whole films. It also relaxed 5 starts made from the forms that like films take at another thickness or strain, in a smaller cell or in a like compound. With steps from PET-MAD, r²SCAN+rVV10 relaxed 4 structures, and this is the lowest that keeps the phase. The others ended -0.28, -0.81 and +1.09 eV from it. One that only DFT keeps may have little or no barrier against leaving its phase. No larger cell was searched, and no other phase unless this film or a like one fell into it. Every atom was free, with no symmetry. The other functionals' values are single points on that structure and on its crystal's. By our own marks, a film keeps its phase if at most a twentieth of its middle layers' bonds break, as few are new, and as vectors they lie within 0.35 Å of the crystal's on average. A bond that moves by over 1.2 Å counts as broken.", "known_errors": ["We have no measured energy for this sort of ending.", "The crystals' ionisation energies in HSE06, one-shot or self-consistent, against 9 from photoemission on oxides and GaN: 7% off on average (our mark is 10%), and 3 are too large in size; the changes between them are 71% off (mark 50%), and 24 of 27 go the right way. This missed our marks.", "A search with twice the effort, from another seed, found a lower form, by over 0.02 J/m², in 3 of 34 films with an ending or moved ions that keep their phase. The largest gain was 0.09 J/m², or 8% of their mean surface energy.", "The records give the forms so found, but a film with no such start may have missed as much.", "With hydrogen on the faces, the levels depend on which of several nearly tied arrangements is lowest. In 33 of our first 94 watered films with several forms, those within 0.1 eV of each other differed by over 0.5 eV in the vacuum's step, and by up to 1.9 eV, or 30% of an ionisation energy.", "In PBEsol, Quantum ESPRESSO's energies for each area differ from VASP's by 1.1% on average, in 82 of our bare films.", "On average over the 348 of our bare HfO2 films that had both, one-shot HSE06 differs from self-consistent HSE06 by 0.3% in the energy for each area, +0.05 eV (+0.6%) in the ionisation energy and +0.13 eV (+2.5%) in the gap.", "Another code, our DFT code, with its own PAW files, puts the polar, antipolar and tetragonal crystals' r²SCAN+rVV10 energies over the monoclinic's within 2.1 meV per cation of VASP's, and within 3.5%."], "doubts": ["Some of these results are doubtful; see the notes after them."], "thickness_at_the_crystal's_density_nm": 1.45, "r²SCAN+rVV10_phase": "Of the 81 bonds that its middle has as cut, it has broken 1, and it has made 1 new. As vectors they lie 0.27 Å from the crystal's. The coordination there is 6.3. So it keeps its phase. It is only metastable, as another film that was found lies 0.81 eV a cell (51 meV per cation) lower in r²SCAN+rVV10, at the same lattice. Of the 81 bonds that that one's middle has as cut, it has broken 14, and it has made 9 new. As vectors they lie 0.67 Å from the crystal's. The coordination there is 6.7. So it has left its phase, as it was cut. Of the compound's crystals that we calculated, each turned and strained to fit, the nearest to its middle is polar orthorhombic (Pca2₁), with the atoms a root-mean-square 0.15 Å off, and the next is rhombohedral (R3), at 0.30 Å. That is no close fit.", "energies": {"about": "The film's energy over that of its crystal and the gases, for the area of its two faces, so it's their mean. The cell takes up 6 NH3 and gives off 6 H2O, as free molecules at 0 K.", "excess_energy_J_per_m2": {"r²SCAN+rVV10": 3.592, "r²SCAN": 3.337, "PBEsol": 3.066, "LDA": 3.357, "one-shot HSE06": 3.02, "HSE06": 3.01, "spread_as_percent_of_the_main_value": 16}, "the_compound's_usual_phase": "monoclinic (P2₁/c)", "the_film's_energy_over_that_phase's_crystal_and_the_gases_meV_per_cation": {"r²SCAN+rVV10": 1064.8, "r²SCAN": 1009.1, "PBEsol": 930.7, "LDA": 1001.9, "one-shot HSE06": 929.5, "HSE06": 927.1}, "its_own_crystal's_part_of_that_meV_per_cation": {"r²SCAN+rVV10": 44.8, "r²SCAN": 61.7, "PBEsol": 60.0, "LDA": 48.6, "one-shot HSE06": 71.9, "HSE06": 72.4}, "coverage": "8.24 × (O replaced by NH) per nm²", "energy_of_the_change_from_the_bare_film_eV": {"for": "each (O replaced by NH)", "r²SCAN+rVV10": 0.926, "r²SCAN": 0.938, "PBEsol": 0.83, "LDA": 0.872, "one-shot HSE06": 0.825, "HSE06": 0.823, "methods_agree_on_the_sign": "yes"}}, "r²SCAN+rVV10_stress": {"about": "The film's stress beyond its crystal's, as the mean of its two faces. It's positive where a face would shrink, and x is along the cell's first axis.", "excess_stress_N_per_m": {"xx": -3.51, "yy": 3.02, "xy": 0.63}}, "r²SCAN+rVV10_polarisation": {"the_crystal's_bound_charge_by_formal_charges": "0.91 e on each face of the cell (40 μC/cm²), positive on the bottom", "cations'_mean_shift_against_the_anions_along_x_y_and_the_normal_A": {"in_the_crystal": [0.0, -0.199, -0.207], "in_the_film's_middle": [-0.014, -0.13, -0.062]}, "about_that_shift": "The film's is the crystal's, plus the mean change in each middle cation's offset from the centre of the 8 anions that are its nearest in the unstrained crystal.", "that_shift_in_the_middle_along_the_crystal's_as_percent_of_it": 47}, "levels_eV": {"the_top's_vacuum_over_the_bottom's": {"r²SCAN+rVV10": 1.85, "r²SCAN": 1.86, "PBEsol": 1.67, "LDA": 1.64, "HSE06": 1.97}, "about_the_edges": "Against the vacuum beside each face. The film's own edges are its last filled and first empty levels, wherever in the film they lie. The crystal's edges are those of the bulk, placed by the mean potential at the middle layers' cations, so they leave out surface states and confinement.", "the_film's_own_edges": {"r²SCAN+rVV10": {"top": {"ionisation_energy": 5.49, "electron_affinity": 2.86}, "bottom": {"ionisation_energy": 3.64, "electron_affinity": 1.01}, "gap": 2.64}, "one-shot HSE06": {"top": {"ionisation_energy": 6.16, "electron_affinity": 2.71}, "bottom": {"ionisation_energy": 4.31, "electron_affinity": 0.86}, "gap": 3.45}, "HSE06": {"top": {"ionisation_energy": 6.13, "electron_affinity": 2.87}, "bottom": {"ionisation_energy": 4.16, "electron_affinity": 0.91}, "gap": 3.26}}, "the_crystal's_edges": {"r²SCAN+rVV10": {"top": {"ionisation_energy": 6.82, "electron_affinity": 1.91}, "bottom": {"ionisation_energy": 4.97, "electron_affinity": 0.06}, "gap": 4.91}, "one-shot HSE06": {"top": {"ionisation_energy": 7.57, "electron_affinity": 1.42}, "bottom": {"ionisation_energy": 5.72, "electron_affinity": -0.43}, "gap": 6.15}, "HSE06": {"top": {"ionisation_energy": 7.56, "electron_affinity": 1.5}, "bottom": {"ionisation_energy": 5.59, "electron_affinity": -0.47}, "gap": 6.06}}, "change_in_the_crystal's_ionisation_energy_from_the_bare_film_as_the_faces'_mean": {"r²SCAN+rVV10": -0.88, "one-shot HSE06": -0.88, "HSE06": -0.92, "methods_agree_on_the_sign": "yes"}}, "r²SCAN+rVV10_structure": {"about": "Coordinations are Hoppe's effective ones, with their weighted bond lengths. An anion's charge is Bader's, with its hydrogens'. A face's anions are those down to 1.2 Å under its outer layer of cations.", "space_group_within_0.05_A": "P1", "its_cut_leaves_two_like_faces": false, "the_crystal": {"coordination": 6.8, "bond_A": 2.131, "bader_charge_e": 2.66, "anions": ["4 O on 3 cations at 2.10 Å, -1.32 e", "4 O on 4 cations at 2.17 Å, -1.34 e"]}, "layers_of_cations_from_the_top": {"coordination": [5.1, 6.3, 6.6, 6.1, 6.2, 6.3, 6.1, 4.9], "bond_A": [2.085, 2.135, 2.133, 2.104, 2.108, 2.126, 2.119, 2.079], "bader_charge_e": [2.5, 2.6, 2.66, 2.66, 2.66, 2.64, 2.58, 2.47]}, "spacings_between_them_A": [1.601, 1.933, 1.852, 1.842, 1.907, 1.895, 1.511], "their_changes_from_the_crystal's_percent": [-11.7, 6.6, 2.1, 1.6, 5.1, 4.5, -16.7], "each_face's_anions_and_any_foreign_ones_inside": {"top": ["1 NH on 3 cations at 2.25 Å, -1.24 e", "1 NH2 on 1 cation at 2.05 Å, -0.61 e", "3 O on 3 cations at 2.09 Å, -1.31 e"], "bottom": ["1 NH on 3 cations at 2.21 Å, -1.19 e", "1 NH2 on 2 cations at 2.32 Å, -0.66 e", "1 O on 2 cations at 1.99 Å, -1.26 e", "1 O on 3 cations at 2.11 Å, -1.35 e"], "inside": ["2 N on 4 cations at 2.13 Å, -1.66 e"]}, "cell_A": [[5.015, 0.0, 0.0], [0.0, 7.258, 0.0], [0.0, 0.0, 31.5]], "fractional_positions": {"H": "0.8087 0.1185 0.7776; 0.9861 0.3081 0.7738; 0.3844 0.0206 0.7210; 0.5296 0.3191 0.2525; 0.5988 0.7589 0.2504; 0.3280 0.7821 0.2224", "N": "0.8647 0.2209 0.7577; 0.5189 0.0018 0.6968; 0.4418 0.7221 0.6340; 0.5141 0.0141 0.3377; 0.3951 0.2899 0.2758; 0.3979 0.7781 0.2529", "O": "0.4774 0.4933 0.7010; 0.9627 0.5297 0.6916; 0.0525 0.2037 0.6615; 0.9375 0.8364 0.6379; 0.5201 0.2677 0.6317; 0.9516 0.4852 0.5993; 0.5451 0.9939 0.5790; 0.0617 0.0964 0.5768; 0.5018 0.5149 0.5659; 0.0517 0.7468 0.5397; 0.4767 0.2406 0.5186; 0.9551 0.3530 0.5163; 0.5210 0.7857 0.5118; 0.9590 0.0116 0.4811; 0.5321 0.5049 0.4607; 0.0523 0.6148 0.4556; 0.4960 0.0447 0.4505; 0.0616 0.2754 0.4217; 0.4842 0.7653 0.4042; 0.9679 0.8771 0.3988; 0.5296 0.3044 0.3908; 0.9886 0.5315 0.3541; 0.0294 0.1463 0.3388; 0.4857 0.5688 0.3361; 0.9680 0.8099 0.2965; 0.8772 0.4129 0.2767", "Hf": "0.7377 0.2744 0.6971; 0.6804 0.7343 0.6839; 0.2330 0.4734 0.6463; 0.2815 0.0039 0.6331; 0.7379 0.7343 0.5830; 0.7304 0.2695 0.5737; 0.2571 0.9998 0.5249; 0.2702 0.5293 0.5142; 0.7519 0.2603 0.4643; 0.7391 0.7928 0.4578; 0.2681 0.5173 0.4049; 0.2800 0.0580 0.3962; 0.7455 0.7836 0.3510; 0.6982 0.3058 0.3298; 0.1828 0.5578 0.2925; 0.2473 0.0323 0.2924"}}, "notes_on_the_results": {"doubts": ["By formal charges, the crystal's polarisation and any moved ions leave over 11 μC/cm² on each face. So its energy and stress include those of the field and the changed polarisation throughout it, and aren't its faces' own.", "Any faces with which it leaves its phase are passed over, so its faces needn't be those that it has at other thicknesses.", "The bare film that its change counts from is only metastable, 0.27 J/m² over one that has left the phase, in r²SCAN+rVV10.", "No barrier towards the lower film was calculated, so this one may only rest on a shoulder on the way there."]}, "run_times": ["a crystal's r²SCAN+rVV10 relaxation in VASP, with steps from PET-MAD, 6 runs (12 atoms): 264 to 519 s each on 8 vCPUs (AMD EPYC).", "a search of the faces with the learned potential PET-MAD, 5 runs (48 to 54 atoms): 256 to 729 s each on 16 vCPUs (AMD EPYC, Intel Xeon).", "a film's r²SCAN+rVV10 relaxation in VASP, with steps from PET-MAD, 9 runs (48 to 54 atoms): 435 to 2,775 s each on 16 vCPUs (AMD EPYC, Intel Xeon).", "relaxations with the learned potential PET-MAD, 6 runs (48 to 54 atoms): 58 to 105 s each on 8 vCPUs (AMD EPYC, Intel Xeon).", "a film's single points in VASP, in r²SCAN+rVV10, r²SCAN, PBEsol and the LDA, with Bader's charges by critic2, 2 runs (48 to 54 atoms): 699 to 811 s each on 16 vCPUs (AMD EPYC).", "a film's one-shot HSE06 single point in VASP, after one in r²SCAN+rVV10, 2 runs (48 to 54 atoms): 461 to 978 s each on 16 vCPUs (Intel Xeon).", "a film's HSE06 single point in VASP, after one in r²SCAN+rVV10, 2 runs (48 to 54 atoms): 3,034 to 3,649 s each on 32 vCPUs (AMD EPYC, Intel Xeon).", "a crystal's single points in VASP, in r²SCAN+rVV10, r²SCAN, PBEsol and the LDA, with Bader's charges by critic2, 2 runs (12 atoms): 183 to 257 s each on 8 vCPUs (AMD EPYC).", "a crystal's one-shot HSE06 single point in VASP, after one in r²SCAN+rVV10, 3 runs (12 atoms): 124 to 227 s each on 8 vCPUs (AMD EPYC).", "a crystal's HSE06 single point in VASP, after one in r²SCAN+rVV10, 3 runs (12 atoms): 583 to 751 s each on 32 vCPUs (AMD EPYC).", "a crystal's r²SCAN+rVV10 relaxation in VASP, with steps from PET-MAD, 3 runs (12 to 24 atoms): 415 to 482 s each on 16 vCPUs (AMD EPYC).", "a crystal's single points in VASP, in r²SCAN+rVV10, r²SCAN, PBEsol and the LDA, with Bader's charges by critic2 (12 atoms): 176 s on 16 vCPUs (AMD EPYC).", "a molecule's r²SCAN+rVV10 relaxation in VASP, and its single points in the other functionals, 2 runs (3 to 4 atoms): 344 to 457 s each on 16 vCPUs (AMD EPYC, Intel Xeon)."]}